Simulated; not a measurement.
{"title": "On LaCl₃(10-10), one La atom takes 2 CH₃COO in exchange for the surface's halide", "sort": "ligand exchange", "process": "A model of a step in thermal atomic layer etching. Materials and reagents are varied systematically, so this pair needn't be a known or workable etch.", "surface": "LaCl₃(10-10). The reacting atom is one of the top La atoms, chosen for its low coordination. It starts with 8 Cl as neighbours, of which no Cl is terminal.", "notation": "Each energy is that of its equation's right side less the left, so it's negative where energy is released. What isn't in square brackets is a gas.", "series": [{"series": "On chlorides, heavier halides and chlorinated surfaces, a metal atom takes 2 CH₃COO in exchange for the surface's halide", "what_changes": "the surface", "here": "LaCl₃(10-10)"}, {"series": "On LaCl₃(10-10), one La atom takes 2 of an anionic ligand in exchange for the surface's halide", "what_changes": "the ligand", "here": "CH₃COO"}, {"series": "On LaCl₃(10-10), one La atom takes one CH₃COO after another", "what_changes": "their number", "here": 2}], "method": {"slab": "The slab was cut from the crystal, at r²SCAN+rVV10's lattice, as a stoichiometric and nonpolar one whose ending the learned potential PET-MAD chose. Both its sides were relaxed in r²SCAN+rVV10 before its lowest atoms were held. For this record DFT relaxed all but the 24 held atoms of the slab's 96 (La₂₄Cl₇₂), in a periodic cell of 14.92 by 15.09 Å at 60° (1.96 nm²) that is 32.5 Å high.", "dft": "Plane-wave PAW DFT in our DFT code, with a cutoff of 570 eV (around which the plane waves fade out), the Γ point alone, Gaussian smearing of 0.02 eV and a dipole correction. Each gas is one molecule in a box, at the same cutoff. Structures were converged on r²SCAN+rVV10's own forces, to 0.03 eV/Å unless a doubt says otherwise, by our optimiser, in which a learned potential only chooses the next point. Each energy is then a single point with a search for lower electronic states, magnetic ones included. The values in HSE06-D3(BJ), rev-vdW-DF2, RPBE and ωB97M-V are such single points on r²SCAN+rVV10's structures, and not those methods' own minima or saddles. RPBE has no dispersion term, so can put a state that dispersion binds, as it does a large adsorbed molecule, far too high.", "search": "Each changed surface was searched with the potential PET-MAD-S 1.6, learned from r²SCAN without spin, with D3(BJ) added, in 144 to 480 relaxations from random starts, short hot dynamics, ligands placed anew and hops of anions. Only forms in which every ligand is whole and bonded to the reacting atom, and no other metal atom has moved by over 1.6 Å, were counted. Those counts include a deeper search, from new starts and with more moves of anions, for the surface with 2 CH₃COO on its La atom and 2 Cl fewer and the surface without its La atom and 3 Cl. The vacancy was also searched without the limit on moves, which gained 0.1 eV at most. Molecules' shapes and spins were searched with the learned potential OrbMol-v2. DFT relaxed the lowest one or few of each, and its own lowest is given. A lower form may exist.", "crystal": "The bulk crystal is LaCl₃ in the space group P6_3/m, relaxed in r²SCAN+rVV10, with a 4×4×5 mesh of k-points."}, "known_errors": ["This sort missed our check against the temperatures at which chlorosilanes and TiCl₄ begin to etch fluoride powders, which tests only an order. Over 17 cases, the energy of an atom's whole removal from one flat face in r²SCAN+rVV10 put 28 of 38 like pairs (74%) in the measured order, where the mark was 75% and chance gives 50%. Those cases rest on seven slabs, and no other ligand or sort of surface was tested.", "A search with twice the effort and another seed led DFT to a form of one of the changed surfaces over 0.1 eV lower in 11 of 46 repeated cases (by up to 1.33 eV). Those repeats were made without any deeper search. On halides, slabs with 1.5 to 2.1 times the atoms changed 12 cases' energies by 0.076 eV on average (2.1% of their mean size), and by at most 0.22. VASP, on the same structures and where it found the same total moments, changed 26 cases' energies by 0.035 eV on average (1.3% of their mean size), and by at most 0.18. A finer k-mesh changed 24 cases' energies by 0.007 eV on average (0.2% of their mean size), and by at most 0.08.", "With two or more ligands on the atom, one search alone can miss a far lower form. ", "Molecules and crystals passed our check of the changes between like cases, against measured or tabulated enthalpies, which include the vibrations that these energies lack. r²SCAN+rVV10's mean errors, with their shares of the enthalpies' mean size, were 0.17 eV (5%) for 19 sublimations of halides, 0.10 eV (9%) for 13 gaseous dimers and adducts, 0.31 eV (33%) for 9 gas reactions that each exchange two to four F for Cl (half of it from InF₃ alone) and 0.33 eV (35%) for 4 reactions that form gaseous acetylacetonates. In the first two groups its values mostly lie above the enthalpies. On r²SCAN+rVV10's structures the four shares were 4, 8, 50 and 52% in HSE06-D3(BJ); 11, 10, 39 and 46% in rev-vdW-DF2; 43, 42, 41 and 53% in RPBE; 4, 5, 35 and 24% in ωB97M-V.", "Energies are electronic ones, extrapolated to no smearing, with no zero-point, thermal or entropy terms and no spin–orbit coupling. They hold for this slab and coverage, and the slab's size wasn't varied for this case.", "These are differences between minima. No barrier was calculated, nor any decomposition of the ligands, and each gas is the one written molecule, though some would condense or form larger ones."], "values": [{"quantity": "energy to take up the last ligand from its acid", "definition": "[the surface with 1 CH₃COO on its La atom and 1 Cl fewer] + CH₃COOH → [the surface with 2 CH₃COO on its La atom and 2 Cl fewer] + HCl", "eV": {"r²SCAN+rVV10": -0.17, "HSE06-D3(BJ)": -0.07, "rev-vdW-DF2": -0.15, "RPBE": 0.18, "ωB97M-V": -0.21}, "agreement": "The 4 methods with dispersion agree on the sign, and span 0.14 eV, or 82% of r²SCAN+rVV10's value. RPBE, without dispersion, has the opposite sign to r²SCAN+rVV10."}, {"quantity": "energy for the atom to leave with its ligands", "definition": "[the surface with 2 CH₃COO on its La atom and 2 Cl fewer] → [the surface without its La atom and 3 Cl] + LaCl(CH₃COO)₂", "eV": {"r²SCAN+rVV10": 5.06, "HSE06-D3(BJ)": 5.17, "rev-vdW-DF2": 4.58, "RPBE": 2.01, "ωB97M-V": 5.54}, "agreement": "The 4 methods with dispersion agree on the sign, and span 0.96 eV, or 19% of r²SCAN+rVV10's value. RPBE, without dispersion, has the same sign as r²SCAN+rVV10."}, {"quantity": "energy for the atom to leave as its plain halide", "definition": "[the starting surface] → [the surface without its La atom and 3 Cl] + LaCl₃", "eV": {"r²SCAN+rVV10": 4.93, "HSE06-D3(BJ)": 5.1, "rev-vdW-DF2": 4.51, "RPBE": 2.21, "ωB97M-V": 5.44}, "agreement": "The 4 methods with dispersion agree on the sign, and span 0.93 eV, or 19% of r²SCAN+rVV10's value. RPBE, without dispersion, has the same sign as r²SCAN+rVV10."}, {"quantity": "energy of the whole removal from this site", "definition": "[the starting surface] + 2 CH₃COOH → [the surface without its La atom and 3 Cl] + LaCl(CH₃COO)₂ + 2 HCl", "eV": {"r²SCAN+rVV10": 4.49, "HSE06-D3(BJ)": 4.73, "rev-vdW-DF2": 4.05, "RPBE": 2.0, "ωB97M-V": 4.93}, "agreement": "The 4 methods with dispersion agree on the sign, and span 0.88 eV, or 20% of r²SCAN+rVV10's value. RPBE, without dispersion, has the same sign as r²SCAN+rVV10."}, {"quantity": "energy of the whole removal from the bulk crystal", "definition": "[one La atom's share of the bulk crystal] + 2 CH₃COOH → LaCl(CH₃COO)₂ + 2 HCl", "eV": {"r²SCAN+rVV10": 3.05, "HSE06-D3(BJ)": 3.29, "rev-vdW-DF2": 2.72, "RPBE": 1.29, "ωB97M-V": 3.28}, "agreement": "The 4 methods with dispersion agree on the sign, and span 0.57 eV, or 19% of r²SCAN+rVV10's value. RPBE, without dispersion, has the same sign as r²SCAN+rVV10."}], "states": {"about": "All of these are r²SCAN+rVV10's, unless a key names another method. An atom's number is its place in the cell, and a bonded neighbour is any atom within about 1.3 times the sum of the covalent radii. A slab's gap and edges are those of the whole thin slab at its k-points, surface states and underside included, so they aren't the material's own. Where a molecule has no bound empty level, its LUMO is a state of its box. The dipole is the whole cell's, and is positive where its positive end is on top. Numbers differ from state to state. Positions are those of the reacting atom, its ligands and their bonded neighbours, or of the atoms around a vacancy, with the vacuum along +z.", "each": [{"state": "the starting surface", "formula": "La₂₄Cl₇₂", "bonded_neighbours_Å": {"La22": "8 Cl at 2.87 to 3.00"}, "bonds_that_tie_it_to_the_surface_Å": {"La22": [2.87, 2.87, 2.89, 2.93, 2.95, 2.95, 3.0, 3.0]}, "bader_charges_e": {"La22": 2.14}, "gap_eV": {"r²SCAN+rVV10": 4.34, "HSE06-D3(BJ)": 5.71}, "band_edges_from_the_vacuum_eV": {"r²SCAN+rVV10": {"highest_filled": -8.01, "lowest_empty": -3.68}, "HSE06-D3(BJ)": {"highest_filled": -8.57, "lowest_empty": -2.87}}, "dipole_e_Å": -0.01, "positions_Å": "La22 11.19 1.09 16.20; Cl56 10.42 -1.09 14.37; Cl57 13.23 -1.09 16.48; Cl65 12.98 1.09 13.88; Cl75 10.42 3.28 14.37; Cl76 13.23 3.28 16.48; Cl77 8.31 1.09 15.90; Cl85 10.32 -1.09 17.85; Cl89 10.31 3.28 17.85"}, {"state": "the surface with 1 CH₃COO on its La atom and 1 Cl fewer", "formula": "La₂₄C₂H₃O₂Cl₇₁", "other_starts_relaxed_by_dft_lie_higher_by_eV": [0.0, 0.25, 0.25], "bonded_neighbours_Å": {"La22": "O99 2.32, Cl85 2.91, Cl77 2.92, Cl56 2.94, Cl57 2.94, Cl65 2.95, Cl75 2.97, Cl76 3.04"}, "bonds_that_tie_it_to_the_surface_Å": {"La22": [2.91, 2.92, 2.94, 2.94, 2.95, 2.97, 3.04]}, "ligands'_bonds_to_metal_atoms_Å": ["CH₃COO: O96–La20 2.32, O99–La22 2.32"], "rise_from_its_starting_place_Å": 0.03, "bader_charges_e": {"La22": 2.18, "O96": -1.29, "O99": -1.29, "sum over the ligands": -0.7}, "gap_eV": {"r²SCAN+rVV10": 4.35, "HSE06-D3(BJ)": 5.71}, "dipole_e_Å": 0.44}, {"state": "the surface with 2 CH₃COO on its La atom and 2 Cl fewer", "formula": "La₂₄C₄H₆O₄Cl₇₀", "other_starts_relaxed_by_dft_lie_higher_by_eV": [0.0, 0.0, 0.05], "bonded_neighbours_Å": {"La22": "O102 2.36, O95 2.46, Cl84 2.90, Cl75 2.92, Cl65 2.92, Cl76 2.93, Cl56 2.95, Cl57 3.02"}, "bonds_that_tie_it_to_the_surface_Å": {"La22": [2.9, 2.92, 2.92, 2.93, 2.95, 3.02]}, "ligands'_bonds_to_metal_atoms_Å": ["CH₃COO: O95–La20 2.71, O95–La22 2.46, C96–La20 2.95, O98–La20 2.43", "CH₃COO: O102–La22 2.36, O105–La14 2.32"], "rise_from_its_starting_place_Å": -0.06, "bader_charges_e": {"La22": 2.2, "O95": -1.3, "O98": -1.25, "O102": -1.29, "O105": -1.29, "sum over the ligands": -1.44}, "gap_eV": {"r²SCAN+rVV10": 4.35, "HSE06-D3(BJ)": 5.72}, "band_edges_from_the_vacuum_eV": {"r²SCAN+rVV10": {"highest_filled": -7.35, "lowest_empty": -3.0}, "HSE06-D3(BJ)": {"highest_filled": -7.92, "lowest_empty": -2.2}}, "dipole_e_Å": 0.72, "positions_Å": "La14 11.20 -3.41 16.21; La20 11.18 5.51 16.28; La22 11.19 1.22 16.15; Cl56 10.37 -1.11 14.53; Cl57 13.11 -1.08 16.49; Cl65 12.97 1.11 13.83; Cl75 10.41 3.36 14.31; Cl76 13.23 3.29 16.52; Cl84 8.29 1.11 15.93; O95 10.37 3.18 17.40; C96 10.50 3.75 18.55; C97 9.96 3.07 19.76; O98 11.04 4.88 18.62; H99 8.87 3.19 19.75; H100 10.36 3.53 20.66; H101 10.17 2.01 19.71; O102 10.61 0.11 18.15; C103 10.42 -1.03 18.66; C104 10.01 -1.11 20.10; O105 10.53 -2.11 18.01; H106 8.94 -0.87 20.15; H107 10.54 -0.37 20.69; H108 10.16 -2.11 20.49"}, {"state": "CH₃COOH", "formula": "C₂H₄O₂", "bonded_neighbours_Å": {"H1": "O2 0.97"}, "bader_charges_e": {"H1": 0.59, "O5": -1.23}}, {"state": "HCl", "formula": "HCl", "bonded_neighbours_Å": {"H1": "Cl2 1.28"}, "bader_charges_e": {"H1": 0.29, "Cl2": -0.29}}, {"state": "the surface without its La atom and 3 Cl", "formula": "La₂₃Cl₆₉", "other_starts_relaxed_by_dft_lie_higher_by_eV": [0.01, 0.19, 0.56], "bonded_neighbours_Å": {"Cl55": "La13 2.77, La14 2.88", "Cl73": "La21 2.77, La20 2.88", "Cl63": "La17 2.80, La16 2.80", "Cl85": "La20 2.76, La16 2.98", "Cl81": "La14 2.76, La17 2.98", "La14": "Cl81 2.76, Cl54 2.85, Cl55 2.88, Cl59 2.89, Cl82 2.90, Cl56 2.90, Cl76 2.94", "La20": "Cl85 2.76, Cl61 2.85, Cl73 2.88, Cl84 2.89, Cl68 2.89, Cl70 2.90, Cl69 2.93", "La16": "9 Cl at 2.80 to 3.09"}, "gap_eV": {"r²SCAN+rVV10": 4.16, "HSE06-D3(BJ)": 5.48}, "dipole_e_Å": 0.16, "positions_Å": "La14 18.58 9.74 15.98; La16 22.20 16.32 14.21; La20 18.58 18.67 15.98; Cl55 17.50 12.23 15.02; Cl63 20.38 14.20 14.05; Cl73 17.50 16.18 15.02; Cl81 20.50 11.62 16.61; Cl85 20.50 16.79 16.61"}, {"state": "LaCl(CH₃COO)₂", "formula": "LaC₄H₆O₄Cl", "bonded_neighbours_Å": {"La1": "O3 2.41, O10 2.41, O6 2.42, O13 2.42, Cl2 2.62, C4 2.78, C11 2.78"}, "bader_charges_e": {"La1": 2.19, "Cl2": -0.73, "O3": -1.26, "O6": -1.26, "O10": -1.26, "O13": -1.26}, "homo_lumo_gap_eV": {"r²SCAN+rVV10": 5.25, "HSE06-D3(BJ)": 6.51}, "positions_Å": "La1 10.75 7.76 9.05; Cl2 12.85 7.40 7.53; O3 8.66 6.91 8.19; C4 8.24 8.08 7.87; C5 6.91 8.22 7.21; O6 8.96 9.10 8.11; H7 6.64 9.27 7.10; H8 6.16 7.68 7.78; H9 6.96 7.75 6.22; O10 10.82 6.73 11.23; C11 11.05 7.84 11.81; C12 11.25 7.86 13.30; O13 11.13 8.92 11.14; H14 10.42 7.36 13.78; H15 12.15 7.28 13.53; H16 11.36 8.87 13.66"}, {"state": "LaCl₃", "formula": "LaCl₃", "bonded_neighbours_Å": {"La1": "Cl3 2.58, Cl4 2.58, Cl2 2.58"}, "bader_charges_e": {"La1": 2.07, "Cl4": -0.69}}]}, "run_times": ["r²SCAN+rVV10 relaxation in our DFT code, with the learned potential PET-MAD choosing the steps, 17 runs (92 to 108 atoms): 38 to 295 s each on 16 vCPUs (AMD EPYC, Intel Xeon).", "r²SCAN+rVV10 single point in our DFT code, with a search for lower electronic states, 17 runs (92 to 108 atoms): 76 to 294 s each on 16 vCPUs (AMD EPYC, AMD EPYC 9755).", "search for low forms with the learned potential PET-MAD and D3(BJ), 7 runs (92 to 108 atoms): 737 to 2,060 s each on 16 vCPUs (AMD EPYC, Intel Xeon).", "search for low forms with the learned potential PET-MAD and D3(BJ) (96 atoms): 1,406 s on 32 vCPUs (AMD EPYC).", "rev-vdW-DF2 single point in our DFT code, with a search for lower electronic states, 5 runs (92 to 108 atoms): 58 to 176 s each on 16 vCPUs (AMD EPYC, AMD EPYC 9755).", "RPBE single point in our DFT code, with a search for lower electronic states, 5 runs (92 to 108 atoms): 40 to 116 s each on 16 vCPUs (AMD EPYC, Intel Xeon 6975P-C).", "HSE06-D3(BJ) single point in our DFT code, with a search for lower electronic states, 3 runs (92 to 96 atoms): 18 to 22 s each on one H200.", "ωB97M-V single point in our DFT code, with a search for lower electronic states, 3 runs (96 to 108 atoms): 46 to 74 s each on one H100.", "HSE06-D3(BJ) single point in our DFT code, with a search for lower electronic states, 2 runs (102 to 108 atoms): 22 to 25 s each on one H100.", "search for a molecule's low forms with the learned potential OrbMol-v2, 4 runs (2 to 16 atoms): 9 to 27 s each on 8 vCPUs (AMD EPYC, Intel Xeon).", "r²SCAN+rVV10 relaxation of a molecule in our DFT code, with the learned potential OrbMol-v2 choosing the steps, 4 runs (2 to 16 atoms): 13 to 37 s each on 16 vCPUs (AMD EPYC).", "r²SCAN+rVV10 single point of a molecule in our DFT code, with a search for lower electronic states, 3 runs (2 to 8 atoms): 37 to 40 s each on 8 vCPUs (AMD EPYC).", "rev-vdW-DF2 single point of a molecule in our DFT code, with a search for lower electronic states, 3 runs (2 to 8 atoms): 21 to 26 s each on 8 vCPUs (AMD EPYC).", "RPBE single point of a molecule in our DFT code, with a search for lower electronic states, 3 runs (2 to 8 atoms): 9 to 13 s each on 8 vCPUs (AMD EPYC).", "HSE06-D3(BJ) single point of a molecule in our DFT code, with a search for lower electronic states, 3 runs (2 to 8 atoms): 17 to 31 s each on 8 vCPUs (AMD EPYC).", "ωB97M-V single point of a molecule in our DFT code, with a search for lower electronic states, 3 runs (2 to 8 atoms): 60 to 117 s each on 8 vCPUs (AMD EPYC).", "ωB97M-V single point in our DFT code, with a search for lower electronic states, 2 runs (92 atoms): 45 to 48 s each on one H200.", "r²SCAN+rVV10 single point of a molecule in our DFT code, with a search for lower electronic states (16 atoms): 61 s on 16 vCPUs (Intel Xeon).", "rev-vdW-DF2 single point of a molecule in our DFT code, with a search for lower electronic states (16 atoms): 33 s on 16 vCPUs (AMD EPYC).", "RPBE single point of a molecule in our DFT code, with a search for lower electronic states (16 atoms): 24 s on 16 vCPUs (Intel Xeon).", "HSE06-D3(BJ) single point of a molecule in our DFT code, with a search for lower electronic states (16 atoms): 135 s on 16 vCPUs (Intel Xeon).", "ωB97M-V single point of a molecule in our DFT code, with a search for lower electronic states (16 atoms): 451 s on 16 vCPUs (AMD EPYC 9755).", "r²SCAN+rVV10 single point of the bulk crystal in our DFT code, with a search for lower electronic states (8 atoms): 7 s on 16 vCPUs (AMD EPYC).", "rev-vdW-DF2 single point of the bulk crystal in our DFT code, with a search for lower electronic states (8 atoms): 5 s on 16 vCPUs (AMD EPYC).", "RPBE single point of the bulk crystal in our DFT code, with a search for lower electronic states (8 atoms): 5 s on 16 vCPUs (AMD EPYC).", "HSE06-D3(BJ) single point of the bulk crystal in our DFT code, with a search for lower electronic states (8 atoms): 97 s on 16 vCPUs (AMD EPYC).", "ωB97M-V single point of the bulk crystal in our DFT code, with a search for lower electronic states (8 atoms): 18 s on one H200."]}